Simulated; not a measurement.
{"material": "amorphous SiO₂/largely crystalline HfO₂ with an oxide layer of 50% Be and 50% Sn", "family": "dipole layers between amorphous silica and largely crystalline hafnia", "design": {"dopant": "Sn", "codopant": "Be", "share": 50}, "added_cations_1e14_per_cm2": {"Be": 3.63, "Sn": 3.63}, "method": "Learned potentials made this structure. NEP89 quenched the two films, and PET-MAD relaxed them, and then, with every mass set to 25 u, melted the middle of the stack at 5000 K, held it at 3200 K for 4.5 ps, cooled it to 1400 K in 9 ps and then to 100 K, and relaxed it. r²SCAN at 500 eV (PAW, Γ point, dipole correction) then relaxed it for up to 12 steps, towards 0.12 eV/Å. Atoms tagged 0 stayed where the potentials put them, and those tagged 2 moved as one body. The undoped stacks' and crystalline oxides' values were calculated beforehand in the DFT code, with the same PAW files. A threshold shift is the vacuum step of a blank, which is the same stack with a layer of HfO₂, less this stack's.", "check_against_measurements": "This method missed its check: for six elements, differences between mean shifts were 0.32 V off, where 0.25 was allowed and predicting no change gives 0.44. That supports a large change's direction, and not its size. The other quantities are unchecked. No measured shift was compared for Be. No measured shift was compared for Sn.", "limits": "There is no silicon channel, gate metal or fixed charge, and the layer was put at the interface by hand. The potentials have no explicit long-range electrostatics. PET-MAD's energies favour large dipoles more than r²SCAN's do, so it probably exaggerates differences between layers. The slab's free faces can set its gap. The melt's height is fixed by an assumed volume for each oxide, which the added thickness mostly repeats.", "note": "This is one small glass. Its step scatters from glass to glass by 0.6 to 1.2 V, depending on the layer, so only the mean of many is a prediction. A state's shares are as the DFT code divides it among the atoms, and another division would give other shares.", "zero_of_the_shifts": "The blank only adds HfO₂ to HfO₂, which should shift nothing, yet its vacuum step lies 0.26 ± 0.05 V from that of the stack with no layer, for an unknown cause. So the zero of these shifts is unsure by about that much, and those from the blank were mostly more negative than the measured ones.", "threshold_shift_of_all_cells_V": {"mean": -0.002, "standard_error": 0.074, "cells": 120, "mean_from_the_stack_with_no_layer": 0.257}, "r2SCAN": {"vacuum_step_hafnia_less_silica_eV": -2.091, "slab_gap_eV": 2.446, "highest_filled_state_shares": {"O": 0.94, "Si": 0.02, "Hf": 0.02, "Sn": 0.0, "Be": 0.02}, "lowest_empty_state_shares": {"O": 0.57, "Si": 0.02, "Hf": 0.05, "Sn": 0.35, "Be": 0.01}, "threshold_shift_V": 0.696, "largest_force_left_eV_per_angstrom": 0.091, "dopants": {"Be": {"effective_coordination_number": 2.96, "oxygen_bond_angstrom": 1.554, "share_of_its_oxygens_on_Si": 0.3, "share_of_its_oxygens_on_Hf": 0.5}, "Sn": {"effective_coordination_number": 4.22, "oxygen_bond_angstrom": 1.984, "share_of_its_oxygens_on_Si": 0.53, "share_of_its_oxygens_on_Hf": 0.4}}, "Si_O_Si_bridges": 41, "oxygens_on_one_Si": 15, "O_O_bonds": 0}, "structure_from_the_learned_potentials": {"cell_angstrom": [10.5, 10.5, 28.0], "elements": "O O Si O Si O O O O O Si Si O O O O O O O Si O O Si O O O O O Si O O O O Si O Si O Si O O Si O O O Si O O O Si O Si Si Si Si Si O O O O O O O O O Si Si Si Si O Si O Si O O O Hf O O O O O O O Hf Hf O O O O O Hf Hf O O O O O O Hf Hf O O Hf O Hf O O Hf Hf O Hf Hf O O Hf O Hf O O Hf O O O O O O Hf O Hf O O Hf O O O Hf O Hf Hf O O Hf Hf O Sn O Sn O O Be O O Sn O O Be O O O O O Be Sn Be", "tags": "11101100100001111100010011001010101110101001101101000000001100000111111121221212111222211121221111211111122112211222122221212222112211121122211211111111111111111111", "positions_angstrom": [[2.117, 3.55, 11.556], [10.21, 4.749, 9.381], [2.544, 0.214, 9.222], [2.556, 7.418, 8.503], [3.346, 2.53, 11.269], [9.766, 3.056, 13.02], [2.048, 0.667, 7.676], [3.734, 3.728, 5.742], [1.41, 9.615, 9.633], [0.396, 8.59, 7.458], [4.088, 7.032, 8.153], [5.14, 9.681, 6.624], [4.251, 5.845, 7.065], [5.618, 2.551, 17.188], [4.648, 8.084, 11.596], [6.671, 3.26, 12.364], [0.144, 7.351, 9.667], [0.805, 5.763, 11.586], [7.866, 5.01, 7.354], [4.957, 4.532, 6.427], [5.914, 10.472, 7.825], [8.325, 10.458, 8.978], [1.022, 4.642, 8.316], [4.654, 8.32, 7.363], [6.782, 1.483, 10.362], [6.354, 8.971, 9.983], [7.579, 8.41, 7.654], [7.849, 2.363, 8.093], [9.741, 1.616, 12.177], [9.134, 9.117, 5.582], [5.588, 10.493, 17.186], [1.551, 3.405, 7.404], [7.033, 4.203, 9.758], [1.189, 8.236, 8.807], [8.478, 0.722, 12.88], [10.143, 6.025, 10.424], [9.474, 7.629, 18.372], [7.139, 3.821, 8.173], [5.918, 6.61, 14.216], [9.204, 5.132, 5.21], [2.161, 5.043, 11.019], [6.347, 9.361, 5.548], [3.873, 10.435, 5.951], [2.204, 4.988, 9.38], [4.731, 6.562, 11.08], [7.524, 7.031, 5.467], [5.13, 5.166, 17.125], [2.728, 1.507, 10.164], [2.306, 0.413, 6.092], [3.894, 9.83, 9.544], [7.704, 5.474, 5.805], [7.001, 9.549, 8.648], [0.225, 5.644, 5.598], [2.143, 3.384, 5.862], [7.676, 8.526, 6.029], [5.615, 3.677, 7.644], [6.231, 4.824, 5.398], [2.024, 1.841, 5.359], [4.87, 6.597, 9.464], [9.345, 1.877, 10.583], [0.423, 7.21, 5.142], [0.58, 5.734, 7.192], [1.295, 9.807, 5.427], [1.266, 4.502, 5.034], [0.193, 8.676, 5.867], [7.979, 6.792, 18.169], [6.078, 4.038, 11.074], [8.138, 1.486, 9.509], [8.967, 6.408, 11.483], [4.969, 9.42, 10.708], [4.611, 3.38, 10.67], [3.835, 0.923, 13.906], [9.138, 6.786, 21.132], [3.871, 2.884, 18.988], [7.389, 9.539, 22.905], [5.641, 8.25, 22.526], [2.168, 0.144, 17.344], [2.143, 4.266, 20.942], [9.066, 5.538, 17.357], [3.892, 1.856, 22.964], [7.278, 8.203, 18.902], [0.31, 2.729, 18.922], [1.851, 5.372, 17.14], [9.145, 3.007, 22.53], [0.39, 0.422, 21.431], [5.646, 4.258, 20.945], [0.394, 1.856, 22.959], [3.761, 2.062, 12.742], [3.942, 0.172, 19.285], [7.147, 6.999, 16.769], [9.139, 8.251, 22.524], [9.052, 9.548, 18.899], [3.886, 9.54, 22.9], [7.39, 7.098, 22.952], [7.283, 0.236, 19.24], [0.426, 10.244, 19.312], [9.185, 0.59, 17.631], [1.674, 7.775, 17.859], [7.39, 5.667, 21.426], [9.397, 9.851, 14.745], [5.128, 0.068, 11.775], [0.296, 8.876, 13.321], [7.219, 1.296, 17.372], [9.865, 3.134, 16.544], [2.275, 9.395, 18.846], [3.888, 7.1, 22.952], [3.89, 4.296, 22.897], [2.023, 4.016, 18.776], [0.53, 1.452, 17.112], [0.386, 9.542, 22.896], [3.889, 5.669, 21.426], [5.599, 9.355, 18.858], [7.44, 5.602, 19.229], [7.394, 1.854, 22.966], [3.891, 0.422, 21.438], [0.392, 4.297, 22.893], [3.456, 6.572, 17.494], [5.644, 9.509, 20.947], [2.141, 6.789, 21.128], [5.645, 3.004, 22.532], [2.143, 1.536, 21.143], [2.152, 2.71, 17.201], [5.64, 6.783, 21.135], [0.396, 5.31, 19.327], [2.138, 9.512, 20.942], [9.143, 4.261, 20.942], [2.143, 3.008, 22.528], [5.644, 1.533, 21.15], [3.809, 1.5, 17.337], [5.88, 5.579, 11.593], [9.141, 1.537, 21.146], [7.392, 0.419, 21.439], [5.554, 0.876, 14.098], [0.133, 0.743, 15.296], [10.069, 8.385, 15.928], [2.139, 8.252, 22.521], [10.167, 5.784, 14.665], [5.531, 3.955, 18.745], [0.39, 5.671, 21.42], [7.395, 4.295, 22.9], [9.134, 9.512, 20.945], [9.293, 4.037, 18.758], [0.189, 6.767, 16.894], [0.391, 7.101, 22.948], [9.448, 3.862, 14.766], [0.572, 0.784, 12.382], [6.471, 5.481, 15.701], [3.876, 7.346, 15.808], [7.512, 3.955, 15.149], [1.378, 10.146, 13.036], [4.051, 8.14, 18.699], [3.805, 5.39, 19.254], [6.574, 1.286, 12.35], [8.293, 8.16, 13.8], [5.874, 8.919, 14.662], [4.914, 7.755, 14.848], [7.666, 0.239, 15.585], [3.334, 5.943, 11.582], [3.566, 1.474, 15.391], [7.535, 2.995, 18.647], [2.828, 10.231, 13.529], [6.845, 7.893, 14.088], [9.865, 7.128, 13.139], [6.235, 10.327, 15.062]]}, "structure_after_r2SCAN": {"cell_angstrom": [10.5, 10.5, 28.0], "elements": "O O Si O Si O O O O O Si Si O O O O O O O Si O O Si O O O O O Si O O O O Si O Si O Si O O Si O O O Si O O O Si O Si Si Si Si Si O O O O O O O O O Si Si Si Si O Si O Si O O O Hf O O O O O O O Hf Hf O O O O O Hf Hf O O O O O O Hf Hf O O Hf O Hf O O Hf Hf O Hf Hf O O Hf O Hf O O Hf O O O O O O Hf O Hf O O Hf O O O Hf O Hf Hf O O Hf Hf O Sn O Sn O O Be O O Sn O O Be O O O O O Be Sn Be", "tags": "11101100100001111100010011001010101110101001101101000000001100000111111121221212111222211121221111211111122112211222122221212222112211121122211211111111111111111111", "positions_angstrom": [[2.068, 3.552, 11.524], [10.19, 4.703, 9.338], [2.522, 0.198, 9.202], [2.556, 7.418, 8.503], [3.293, 2.556, 11.158], [9.637, 3.052, 12.926], [2.048, 0.667, 7.676], [3.734, 3.728, 5.742], [1.395, 9.608, 9.647], [0.396, 8.59, 7.458], [4.088, 7.032, 8.153], [5.14, 9.681, 6.624], [4.251, 5.845, 7.065], [5.24, 2.434, 16.906], [4.622, 8.046, 11.575], [6.567, 3.232, 12.338], [0.144, 7.322, 9.639], [0.722, 5.748, 11.56], [7.866, 5.01, 7.354], [4.957, 4.532, 6.427], [5.914, 10.472, 7.825], [8.309, 10.455, 8.998], [1.022, 4.642, 8.316], [4.654, 8.32, 7.363], [6.721, 1.474, 10.343], [6.333, 8.946, 9.964], [7.579, 8.41, 7.654], [7.849, 2.363, 8.093], [9.641, 1.62, 12.095], [9.134, 9.117, 5.582], [5.258, 10.367, 16.774], [1.551, 3.405, 7.404], [7.044, 4.185, 9.756], [1.189, 8.236, 8.807], [8.365, 0.712, 12.779], [10.099, 5.99, 10.353], [9.089, 7.526, 18.046], [7.139, 3.821, 8.173], [5.61, 6.542, 13.914], [9.204, 5.132, 5.21], [2.099, 5.057, 11.025], [6.347, 9.361, 5.548], [3.873, 10.435, 5.951], [2.182, 5.01, 9.388], [4.689, 6.522, 11.072], [7.524, 7.031, 5.467], [4.74, 5.038, 16.753], [2.681, 1.527, 10.08], [2.306, 0.413, 6.092], [3.869, 9.811, 9.515], [7.704, 5.474, 5.805], [7.001, 9.549, 8.648], [0.225, 5.644, 5.598], [2.143, 3.384, 5.862], [7.676, 8.526, 6.029], [5.615, 3.677, 7.644], [6.231, 4.824, 5.398], [2.024, 1.841, 5.359], [4.846, 6.572, 9.464], [9.286, 1.922, 10.522], [0.423, 7.21, 5.142], [0.58, 5.734, 7.192], [1.295, 9.807, 5.427], [1.266, 4.502, 5.034], [0.193, 8.676, 5.867], [7.604, 6.682, 17.833], [6.033, 4.011, 11.018], [8.082, 1.486, 9.491], [8.849, 6.336, 11.325], [4.934, 9.37, 10.667], [4.561, 3.401, 10.573], [3.666, 0.818, 13.69], [8.752, 6.658, 20.775], [3.497, 2.79, 18.687], [7.003, 9.41, 22.548], [5.255, 8.121, 22.168], [1.829, 0.008, 17.022], [1.757, 4.138, 20.585], [8.669, 5.445, 17.027], [3.506, 1.728, 22.607], [6.903, 8.099, 18.569], [-0.022, 2.631, 18.7], [1.486, 5.244, 16.777], [8.759, 2.879, 22.173], [0.004, 0.294, 21.074], [5.26, 4.129, 20.588], [0.008, 1.728, 22.602], [3.722, 2.018, 12.594], [3.595, 0.047, 18.929], [6.761, 6.899, 16.443], [8.753, 8.122, 22.167], [8.661, 9.438, 18.552], [3.5, 9.412, 22.543], [7.004, 6.97, 22.595], [6.873, 0.127, 18.894], [0.065, 10.142, 18.924], [8.804, 0.566, 17.415], [1.324, 7.641, 17.534], [7.004, 5.538, 21.068], [9.108, 9.828, 14.479], [5.071, 0.009, 11.74], [0.06, 8.854, 13.087], [6.876, 1.234, 17.066], [9.522, 3.062, 16.403], [1.925, 9.248, 18.497], [3.502, 6.972, 22.594], [3.504, 4.167, 22.54], [1.664, 3.925, 18.438], [0.189, 1.3, 16.955], [0.0, 9.413, 22.539], [3.503, 5.541, 21.068], [5.236, 9.247, 18.483], [7.039, 5.504, 18.887], [7.008, 1.726, 22.609], [3.505, 0.294, 21.08], [0.006, 4.168, 22.536], [3.086, 6.452, 17.09], [5.258, 9.38, 20.59], [1.755, 6.66, 20.77], [5.259, 2.876, 22.175], [1.757, 1.408, 20.786], [1.777, 2.585, 16.912], [5.254, 6.654, 20.778], [0.01, 5.232, 18.959], [1.752, 9.384, 20.585], [8.757, 4.133, 20.585], [1.757, 2.88, 22.171], [5.258, 1.405, 20.793], [3.437, 1.398, 17.045], [5.852, 5.542, 11.544], [8.755, 1.408, 20.789], [7.006, 0.291, 21.082], [5.351, 0.83, 14.046], [-0.217, 0.724, 15.116], [9.76, 8.307, 15.647], [1.753, 8.124, 22.164], [9.846, 5.744, 14.499], [5.155, 3.86, 18.406], [0.004, 5.543, 21.063], [7.009, 4.166, 22.543], [8.748, 9.383, 20.588], [8.939, 3.914, 18.404], [-0.174, 6.655, 16.59], [0.005, 6.972, 22.59], [9.157, 3.822, 14.63], [0.458, 0.779, 12.289], [6.111, 5.376, 15.371], [3.454, 7.202, 15.384], [7.215, 3.838, 14.983], [1.212, 10.064, 12.835], [3.71, 8.031, 18.269], [3.423, 5.298, 18.895], [6.442, 1.27, 12.326], [7.98, 8.13, 13.537], [5.523, 8.826, 14.457], [4.552, 7.66, 14.505], [7.388, 0.079, 15.383], [3.287, 5.932, 11.6], [3.211, 1.374, 15.123], [7.162, 2.912, 18.344], [2.693, 10.12, 13.24], [6.527, 7.857, 13.854], [9.606, 7.123, 12.986], [5.873, 10.183, 15.03]]}, "run_times": ["melt and quench of 2 cells with the learned potential PET-MAD, 64 runs (164 atoms): 2,167 to 7,486 s each on 4 vCPUs (AMD EPYC, Intel Xeon).", "r²SCAN relaxation, 128 runs (164 atoms): 135 to 988 s each on 16 vCPUs (AMD EPYC, Intel Xeon).", "HSE06 single point, 4 runs (164 atoms): 730 to 1,393 s each on 16 vCPUs (AMD EPYC, Intel Xeon)."]}